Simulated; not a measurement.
{"formula": "FrMgFeF6", "space_group": "Imma", "property": "electric field gradients and quadrupole couplings", "method": {"name": "r²SCAN+U (U = 2.5 eV on Fe)", "program": "dft", "known_error": "In our tests on 74 crystals, none a known magnet or with a U, 83 quadrupole couplings lay typically 10% from the measured ones, but small ones can be far off, and in four salts with nearly degenerate d orbitals Fe's Mössbauer splittings were mostly 1.6 to 3 times too large."}, "notes": ["The gradients are for atoms at rest. Vzz is the tensor's principal value of largest size. A coupling is the size of eQVzz/h, for the isotope's tabulated quadrupole moment Q (Stone, IAEA, INDC(NDS)-0833, 2021). A site's number counts its element's sites in the structure's order.", "We haven't compared a gradient at Fr with measurement, so the known error doesn't cover it.", "The gradients are those of the magnetic state, whose order, uneven filling of the orbitals or slight distortion can give a site a gradient or an asymmetry that the structure's symmetry forbids. Where it makes a site's atoms differ, the largest is given. An NQR line leaves out the hyperfine field of that order, which would split it.", "The values leave out spin–orbit coupling.", "The remaining notes are on the crystal's structure and ground state.", "Nearly all the compounds of Fr from which the hull is built are copies of like elements' compounds, so a missing competing phase is likelier than usual.", "In our tests on five chlorides and bromides, the gap in r²SCAN with a U was up to 1.5 eV too narrow. We have tested no fluoride, whose gap may be several eV too narrow.", "r²SCAN+U can choose the wrong magnetic order, or give one to a crystal that really has none."], "values": {"sites": {"Fr": {"Vzz_1e21_V_per_m2": 1.78, "asymmetry": 0.04}, "Mg": {"Vzz_1e21_V_per_m2": -1.39, "asymmetry": 0.02, "Vzz_axis": "towards a neighbouring F", "isotope": "25Mg", "quadrupole_coupling_size_MHz": 6.7, "highest_NQR_line_MHz": 2.01}, "Fe": {"Vzz_1e21_V_per_m2": 4.27, "asymmetry": 0.11}, "F1": {"Vzz_1e21_V_per_m2": 3.73, "asymmetry": 0.31}, "F2": {"Vzz_1e21_V_per_m2": 9.21, "asymmetry": 0.27}, "F3": {"Vzz_1e21_V_per_m2": 7.02, "asymmetry": 0.25}}}, "structure": {"cell": {"a": 7.296, "b": 7.405, "c": 10.393}, "sites": [["Fr", "4e", 0, 0.25, 0.615], ["Mg", "4c", 0.25, 0.25, 0.25], ["Fe", "4a", 0, 0, 0], ["F", "4e", 0, 0.25, 0.3149], ["F", "4e", 0, 0.25, 0.9345], ["F", "16j", 0.1885, 0.0572, 0.1221]], "relaxed_in": "r²SCAN+U (U = 2.5 eV on Fe)", "starting_structure": "a guess, made by putting other elements into another crystal's structure, with its cell estimated from like compounds, by learned potentials and a fit to DFT's volumes"}, "ground_state": {"method": "r²SCAN+U", "program": "dft", "energy_above_hull_meV_per_atom": 0, "magnetic_order": "antiferromagnetic"}, "notes_on_the_results": {"notes": ["Among the atoms of Mg, Vzz lies along 2 different directions."]}, "run_times": {"this_property": ["r²SCAN+U single point with electric field gradients (18 atoms, 5×5×5 k-mesh, spin-polarised): 30 s on 16 vCPUs (Intel Xeon)."]}}